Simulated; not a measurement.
{"formula": "Ni2PtZn2", "space_group": "C2/m", "property": "orbital make-up of the electronic states", "method": {"name": "r²SCAN, with Löwdin's projections of the states", "program": "our DFT code", "known_error": "In our tests on 61 crystals, our DFT code and VASP agreed within 0.05 eV on a centre and 1 point on a share nine times in ten, but another choice of orbitals often changes a share by 10 to 60% of itself, and typically moves a centre by 0.1 eV, or by 0.3 for an early metal's d and 0.7 for a metal's p."}, "notes": ["Our DFT code projects the states on free atoms' orbitals, made orthogonal by Löwdin's method, and our own script averages over energy, so counts and shares are approximate.", "A shell's centre is the mean energy of the middle 80% of its filled states, over all its element's atoms, and its marks are the means around their 10% and 90% points. Its count includes its share of the bonds, so a formally empty shell has one too.", "In our tests against measurement (in arXiv:1505.05245 and arXiv:2007.11150), r²SCAN put the d states of Zn and Cd 1.6 to 3.2 eV too high.", "Energies are from the Fermi level, and states are counted down to −12 eV, or −17 for Zn 3d. A shell may have gaps between its marks, so its centre is a mean and needn't be a level. Weight in a distant band can pull a mark far out, and the centre too.", "Densities of states are of both spins, and are converged to about 5%, except beside narrow peaks and in dips. Those at the Fermi level are averaged over about 0.1 eV, so beside a steep edge they take in its tail.", "The rest of the states lies in shells that aren't named, such as most elements' outer s, or in no orbital, as between the atoms. Most metals' empty p shells aren't projected on, so their neighbours' counts and shares take in part of that weight.", "These states are calculated without spin–orbit coupling, which would split Pt 5d."], "values": {"filled_shells": {"Ni 3d": {"electrons_per_atom": 9.0, "centre_eV": -1.51, "lower_mark_eV": -3.5, "upper_mark_eV": -0.4}, "Pt 5d": {"electrons_per_atom": 9.3, "centre_eV": -3.69, "lower_mark_eV": -6.0, "upper_mark_eV": -1.1}, "Zn 3d": {"electrons_per_atom": 10.0, "centre_eV": -7.54, "lower_mark_eV": -8.0, "upper_mark_eV": -6.6}}, "states_at_the_fermi_level_per_eV_per_atom": 0.66, "mean_states_per_eV_per_atom_in_ranges_from_the_fermi_level": {"−1.5 to 0 eV": 1.55, "−0.3 to 0 eV": 0.88, "0 to 0.3 eV": 0.55, "0 to 1.5 eV": 0.39}, "shares_at_the_fermi_level_percent": {"Ni 3d": 62, "Pt 5d": 14, "Zn 3d": 1, "the rest": 23}, "states_at_the_fermi_level_per_eV_per_atom_of_its_element": {"Ni 3d": 1.03, "Pt 5d": 0.48, "Zn 3d": 0.013}}, "structure": {"cell": {"a": 8.105, "b": 3.73, "c": 5.765, "beta": 134.21}, "sites": [["Ni", "4i", 0.1946, 0, 0.5955], ["Pt", "2a", 0, 0, 0], ["Zn", "4i", 0.4115, 0, 0.2129]], "relaxed_in": "r²SCAN", "starting_structure": "a calculated one from the Alexandria database"}, "ground_state": {"method": "r²SCAN", "program": "our DFT code", "energy_above_hull_meV_per_atom": 98, "magnetic_order": "none"}, "notes_on_the_results": {"notes": ["Within 1.5 eV of the Fermi level the density of states, per eV and atom and averaged over about 0.1 eV, is highest (1.99) at −1.15 eV. It stays above half of that from −2.28 to −0.18 eV, which reaches beyond those 1.5 eV. Within 1.5 eV of the Fermi level it is lowest (0.29) at the upper end of that range."]}, "run_times": {"this_property": ["Our DFT code, r²SCAN single point with density of states (5 atoms, 11×11×11 k-mesh, 21×21×21 k-mesh for the density of states): 34 s on 16 vCPUs (Intel Xeon)."]}}